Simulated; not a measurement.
{"formula": "Cr2CoC", "space_group": "Pnma", "property": "altermagnetism and spin splitting", "method": {"name": "r²SCAN", "program": "The DFT code and BoltzTraP2 26.3.1", "known_error": "Its classing of a given order agreed with a second analysis for all 137 antiferromagnets in our tests, and r²SCAN overstated the largest splitting by 40% in the one metal that we set against photoemission (Yang et al., arXiv:2405.12575)."}, "notes": ["The remaining notes are on the crystal's structure and ground state.", "r²SCAN puts the magnetic metals Cr, Fe and Co too low in energy beside many of their compounds, so one that has been made can seem unstable, most of all where that element is among its competing phases.", "r²SCAN can give a metal moments that are too large, or that the real one lacks, and can choose the wrong order."], "values": {"is_altermagnet": true, "largest_spin_moment_within_a_sphere_μB": 2.11, "wave_type": "d", "mean_splitting_in_the_top_1_eV_of_filled_states_eV": 0.033, "mean_splitting_in_the_bottom_1_eV_of_empty_states_eV": 0.049, "largest_splitting_in_those_filled_states_eV": 0.213, "largest_spin_polarisation_of_a_current_percent": null, "is_clearly_below_other_sorts_of_order": null, "best_other_order_less_best_altermagnet_meV_per_magnetic_atom": 66}, "structure": {"cell": {"a": 5.188, "b": 6.698, "c": 4.606}, "sites": [["Cr", "8d", 0.1821, 0.0666, 0.1748], ["Co", "4c", 0.0405, 0.25, 0.6614], ["C", "4c", 0.3723, 0.25, 0.4772]], "relaxed_in": "r²SCAN", "starting_structure": "a calculated one, made by putting other elements into a structure from the Materials Project or the Crystallography Open Database and relaxing it with the learned potential PET-OMat"}, "ground_state": {"method": "r²SCAN", "program": "dft", "energy_above_hull_meV_per_atom": 82, "magnetic_order": "antiferromagnetic"}, "notes_on_the_results": {"notes": ["In the calculated order, spins are opposed in all of the Cr–Cr pairs at 2.46 Å and in all at 2.57 Å. The real crystal's pattern can be another.", "It is an altermagnet, of d-wave type. No translation or inversion takes one spin's atoms to the other's, but a twofold screw rotation does. So the two spins' bands are split, with a sign that changes across two surfaces through Γ. Of the orders that were searched, the best that isn't an altermagnet lies 157 meV per Cr higher. An order that alternates from cell to cell is no altermagnet. For each of the 7 distinct ways to double the cell, the one that is most like this order was also run, with no atom moved from this order's own relaxed structure. The lowest of those, which alternates across the (100) planes, lies 66 meV per Cr higher. The energy that is given for the best other order counts the lowest of the doubled cells too.", "The splittings leave out spin–orbit coupling, and are between each band and the same band of the other spin at its k-point. A mean splitting is over a mesh of 1,009 k-points that is skewed to keep off the planes where symmetry allows no splitting. The largest splitting found in the top 1 eV of the filled states is 0.21 eV, between −0.33 and −0.12 eV from the Fermi level, at a point near k = (0.28, 0.21, 0.35). Bands are paired in order of energy, which understates a splitting where they cross. By BoltzTraP2, at 300 K and with one relaxation time for both spins, a current is polarised by 2% at most, which is less than the k-mesh resolves. Here k is in the reciprocal axes of the conventional cell."]}, "run_times": {"this_property": ["r²SCAN single point with band energies (16 atoms, 560 k-points, bands at 504 k-points, spin-polarised): 73 s on 16 vCPUs (Intel Xeon).", "BoltzTraP2, band interpolation and Boltzmann transport for one spin (16 atoms, 10 bands, 355 irreducible k-points): 3 s on 16 vCPUs (AMD EPYC).", "r²SCAN single point, 8 runs (spin-polarised): from 37 s (16 atoms, 256 k-points) to 3.4 min (32 atoms, 128 k-points) on 16 vCPUs, summing to 14 min.", "Together these used 4.0 vCPU-hours."]}}